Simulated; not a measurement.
{"material": "amorphous SiO₂/largely crystalline HfO₂ with an oxide layer of 75% Ti and 25% W", "family": "dipole layers between amorphous silica and largely crystalline hafnia", "design": {"dopant": "W", "codopant": "Ti", "share": 75}, "added_cations_1e14_per_cm2": {"Ti": 5.44, "W": 1.81}, "method": "Learned potentials made this structure. NEP89 quenched the two films, and PET-MAD relaxed them, and then, with every mass set to 25 u, melted the middle of the stack at 5000 K, held it at 3200 K for 4.5 ps, cooled it to 1400 K in 9 ps and then to 100 K, and relaxed it. r²SCAN at 500 eV (PAW, Γ point, dipole correction) then relaxed it for up to 12 steps, towards 0.12 eV/Å. Atoms tagged 0 stayed where the potentials put them, and those tagged 2 moved as one body. The undoped stacks' and crystalline oxides' values were calculated beforehand in the DFT code, with the same PAW files. A threshold shift is the vacuum step of a blank, which is the same stack with a layer of HfO₂, less this stack's.", "check_against_measurements": "This method missed its check: for six elements, differences between mean shifts were 0.32 V off, where 0.25 was allowed and predicting no change gives 0.44. That supports a large change's direction, and not its size. The other quantities are unchecked. Measured with Ti alone, in other stacks: about +0.25 V for 1 nm of its oxide (Maeng et al., Applied Physics Letters 96, 082905, 2010). No measured shift was compared for W.", "limits": "There is no silicon channel, gate metal or fixed charge, and the layer was put at the interface by hand. The potentials have no explicit long-range electrostatics. PET-MAD's energies favour large dipoles more than r²SCAN's do, so it probably exaggerates differences between layers. The slab's free faces can set its gap. The melt's height is fixed by an assumed volume for each oxide, which the added thickness mostly repeats.", "note": "This is one small glass. Its step scatters from glass to glass by 0.6 to 1.2 V, depending on the layer, so only the mean of many is a prediction. A state's shares are as the DFT code divides it among the atoms, and another division would give other shares.", "zero_of_the_shifts": "The blank only adds HfO₂ to HfO₂, which should shift nothing, yet its vacuum step lies 0.26 ± 0.05 V from that of the stack with no layer, for an unknown cause. So the zero of these shifts is unsure by about that much, and those from the blank were mostly more negative than the measured ones. This layer's mean shift is negative from the blank and positive from the stack with no layer, so the calculation doesn't show which way it moves a threshold.", "threshold_shift_of_all_cells_V": {"mean": -0.244, "standard_error": 0.078, "cells": 125, "mean_from_the_stack_with_no_layer": 0.011}, "r2SCAN": {"vacuum_step_hafnia_less_silica_eV": -0.667, "slab_gap_eV": 2.859, "highest_filled_state_shares": {"O": 0.94, "Si": 0.0, "Hf": 0.05, "Ti": 0.0, "W": 0.0}, "lowest_empty_state_shares": {"O": 0.22, "Si": 0.01, "Hf": 0.01, "Ti": 0.69, "W": 0.07}, "threshold_shift_V": -1.155, "largest_force_left_eV_per_angstrom": 0.094, "dopants": {"Ti": {"effective_coordination_number": 4.3, "oxygen_bond_angstrom": 1.866, "share_of_its_oxygens_on_Si": 0.33, "share_of_its_oxygens_on_Hf": 0.46}, "W": {"effective_coordination_number": 4.16, "oxygen_bond_angstrom": 1.795, "share_of_its_oxygens_on_Si": 0.0, "share_of_its_oxygens_on_Hf": 0.33}}, "Si_O_Si_bridges": 44, "oxygens_on_one_Si": 8, "O_O_bonds": 0}, "structure_from_the_learned_potentials": {"cell_angstrom": [10.5, 10.5, 29.0], "elements": "O O Si O O O O O O Si Si Si Si O O Si O Si O O O Si Si O O Si O O Si O O O O Si O Si Si O O Si O O O O O O O O Si O O O Si O O O O Si Si Si Si O Si Si O O O O O Si O O Hf O O Hf O Hf Hf O O O Hf Hf O O Hf O Hf O Hf O O O Hf O Hf O O O O O Hf O O O O O O O O O O O O O O O O Hf O O Hf Hf O O O Hf O O Hf Hf O O O Hf O O Hf Hf O Hf Hf Hf O Ti O O Ti O O Ti O O O O O W O Ti Ti O O W O O O O Ti O", "tags": "11001001010010001110111011101010100111100110100101100101011000010011101021212121212121112222221211111221222211121111211111121122221122221221212211111111111111111111111111", "positions_angstrom": [[5.913, 3.222, 15.824], [4.388, 8.613, 9.74], [0.344, 5.976, 6.066], [9.718, 9.804, 5.255], [3.12, 4.533, 9.313], [4.152, 6.838, 7.753], [7.251, 0.693, 5.139], [8.628, 4.474, 11.25], [0.529, 8.757, 7.374], [7.026, 10.218, 11.23], [0.458, 9.596, 8.746], [3.5, 6.407, 6.326], [5.511, 5.979, 11.656], [6.832, 5.11, 6.616], [0.654, 3.058, 7.798], [5.507, 4.121, 6.485], [6.925, 10.394, 9.626], [9.46, 8.458, 10.999], [7.8, 5.57, 8.986], [6.113, 8.684, 7.759], [0.671, 4.68, 10.584], [4.625, 3.905, 9.495], [8.172, 5.853, 10.53], [4.323, 5.068, 5.869], [0.799, 0.434, 11.806], [1.49, 9.524, 11.388], [2.74, 1.814, 12.714], [5.189, 3.599, 7.993], [0.593, 2.088, 9.083], [5.562, 2.706, 5.613], [1.352, 6.325, 13.496], [8.28, 10.356, 7.342], [7.401, 1.132, 11.951], [6.818, 10.139, 8.026], [4.544, 0.043, 5.223], [2.128, 4.012, 10.467], [3.93, 2.792, 12.196], [5.596, 9.65, 11.793], [9.635, 9.288, 9.606], [5.759, 1.071, 5.776], [3.595, 9.379, 7.373], [4.404, 7.166, 11.835], [5.388, 5.059, 10.337], [9.48, 6.137, 6.996], [4.559, 2.675, 10.642], [8.721, 3.647, 7.347], [3.735, 7.748, 5.364], [1.68, 9.319, 9.782], [0.486, 8.895, 5.739], [9.815, 2.451, 10.036], [9.341, 6.929, 10.546], [1.92, 6.02, 6.544], [4.563, 8.34, 8.177], [0.064, 3.103, 12.561], [1.916, 9.595, 5.295], [7.001, 6.523, 11.441], [0.292, 7.362, 5.17], [4.351, 8.732, 11.337], [7.74, 1.575, 13.478], [8.717, 0.44, 5.871], [3.476, 9.358, 5.745], [0.119, 4.393, 5.588], [10.071, 3.192, 6.582], [9.999, 3.642, 11.144], [9.642, 1.796, 5.869], [0.574, 0.648, 8.37], [0.334, 8.496, 11.876], [1.864, 2.44, 10.046], [6.686, 0.883, 14.471], [8.234, 5.179, 7.484], [8.166, 9.148, 11.667], [5.866, 0.78, 7.372], [6.619, 5.786, 22.334], [0.787, 2.686, 15.179], [4.87, 6.9, 22.043], [6.712, 6.656, 17.356], [6.618, 4.413, 23.806], [3.925, 1.501, 18.92], [1.372, 3.122, 23.434], [6.513, 5.524, 20.269], [3.121, 4.413, 23.805], [6.096, 8.21, 19.072], [8.371, 8.373, 23.43], [2.241, 3.598, 16.595], [1.373, 9.628, 21.847], [4.787, 6.017, 17.908], [9.728, 1.448, 18.196], [0.848, 2.97, 18.099], [3.119, 5.786, 22.332], [3.12, 9.663, 23.806], [10.12, 0.54, 22.33], [10.12, 4.416, 23.807], [3.12, 1.972, 23.861], [6.62, 7.222, 23.859], [3.603, 7.282, 16.851], [1.372, 4.377, 21.85], [8.322, 4.936, 19.51], [7.803, 0.732, 18.194], [3.266, 2.032, 15.573], [7.913, 8.531, 17.052], [5.321, 8.298, 16.668], [8.368, 4.378, 21.851], [8.371, 3.122, 23.434], [10.405, 1.416, 20.092], [10.12, 1.974, 23.858], [3.119, 7.222, 23.857], [4.87, 1.651, 22.044], [10.12, 7.225, 23.858], [5.48, 1.071, 16.981], [0.196, 7.869, 18.865], [1.323, 0.227, 14.585], [8.369, 9.627, 21.846], [5.637, 2.67, 19.33], [2.966, 2.819, 20.14], [10.181, 10.149, 17.426], [3.176, 0.134, 20.248], [8.37, 6.902, 22.042], [3.112, 5.609, 20.204], [10.466, 5.154, 19.998], [4.41, 8.919, 19.955], [4.18, 10.316, 14.957], [5.347, 0.018, 19.239], [6.881, 2.602, 17.687], [6.62, 0.537, 22.334], [2.586, 0.709, 17.547], [3.033, 7.937, 18.84], [10.12, 9.666, 23.8], [1.371, 8.372, 23.43], [4.87, 9.624, 21.849], [1.372, 1.654, 22.043], [1.529, 6.467, 19.165], [1.05, 3.089, 20.154], [4.871, 4.375, 21.848], [6.621, 1.972, 23.86], [6.621, 9.663, 23.805], [4.871, 8.37, 23.432], [3.732, 3.458, 17.845], [8.37, 1.653, 22.042], [3.12, 0.537, 22.334], [6.438, 9.764, 17.694], [1.37, 6.902, 22.042], [4.803, 4.575, 19.436], [10.119, 5.788, 22.334], [4.871, 3.121, 23.432], [8.787, 2.527, 16.498], [6.328, 4.351, 14.457], [9.052, 6.978, 13.387], [7.75, 3.254, 13.792], [3.205, 5.776, 13.734], [2.974, 9.288, 11.98], [10.4, 7.65, 15.823], [9.743, 8.408, 17.439], [9.297, 1.338, 13.921], [2.007, 5.73, 17.38], [5.228, 5.273, 13.102], [2.924, 4.542, 14.909], [6.795, 5.728, 15.464], [2.622, 0.056, 15.818], [6.792, 4.606, 18.009], [9.555, 2.985, 14.958], [1.006, 1.559, 13.202], [3.682, 7.008, 14.839], [8.556, 6.402, 18.19], [10.308, 6.497, 14.434], [9.797, 4.91, 15.087], [5.018, 2.748, 13.391], [8.551, 3.056, 18.992], [2.357, 8.86, 16.337], [5.066, 1.578, 15.132], [2.972, 4.188, 11.913]]}, "structure_after_r2SCAN": {"cell_angstrom": [10.5, 10.5, 29.0], "elements": "O O Si O O O O O O Si Si Si Si O O Si O Si O O O Si Si O O Si O O Si O O O O Si O Si Si O O Si O O O O O O O O Si O O O Si O O O O Si Si Si Si O Si Si O O O O O Si O O Hf O O Hf O Hf Hf O O O Hf Hf O O Hf O Hf O Hf O O O Hf O Hf O O O O O Hf O O O O O O O O O O O O O O O O Hf O O Hf Hf O O O Hf O O Hf Hf O O O Hf O O Hf Hf O Hf Hf Hf O Ti O O Ti O O Ti O O O O O W O Ti Ti O O W O O O O Ti O", "tags": "11001001010010001110111011101010100111100110100101100101011000010011101021212121212121112222221211111221222211121111211111121122221122221221212211111111111111111111111111", "positions_angstrom": [[6.037, 2.879, 15.656], [4.401, 8.584, 9.738], [0.344, 5.976, 6.066], [9.718, 9.804, 5.255], [3.154, 4.516, 9.339], [4.152, 6.838, 7.753], [7.251, 0.693, 5.139], [8.692, 4.433, 11.271], [0.529, 8.757, 7.374], [7.067, 10.097, 11.205], [0.458, 9.596, 8.746], [3.5, 6.407, 6.326], [5.595, 5.893, 11.619], [6.832, 5.11, 6.616], [0.654, 3.058, 7.798], [5.507, 4.121, 6.485], [6.936, 10.332, 9.618], [9.512, 8.381, 10.98], [7.823, 5.528, 8.993], [6.113, 8.684, 7.759], [0.725, 4.614, 10.625], [4.654, 3.87, 9.485], [8.242, 5.799, 10.526], [4.323, 5.068, 5.869], [0.84, 0.347, 11.688], [1.541, 9.432, 11.33], [2.837, 1.626, 12.589], [5.189, 3.599, 7.993], [0.608, 2.078, 9.075], [5.562, 2.706, 5.613], [1.457, 6.008, 13.324], [8.28, 10.356, 7.342], [7.502, 1.01, 11.865], [6.818, 10.139, 8.026], [4.544, 0.043, 5.223], [2.173, 3.943, 10.469], [4.014, 2.617, 12.106], [5.639, 9.559, 11.792], [9.654, 9.264, 9.614], [5.759, 1.071, 5.776], [3.595, 9.379, 7.373], [4.487, 7.067, 11.792], [5.458, 5.008, 10.287], [9.48, 6.137, 6.996], [4.625, 2.59, 10.555], [8.721, 3.647, 7.347], [3.735, 7.748, 5.364], [1.708, 9.251, 9.723], [0.486, 8.895, 5.739], [9.841, 2.424, 10.035], [9.415, 6.866, 10.48], [1.92, 6.02, 6.544], [4.563, 8.34, 8.177], [0.119, 2.989, 12.563], [1.916, 9.595, 5.295], [7.073, 6.464, 11.433], [0.292, 7.362, 5.17], [4.398, 8.637, 11.337], [7.898, 1.33, 13.399], [8.717, 0.44, 5.871], [3.476, 9.358, 5.745], [0.119, 4.393, 5.588], [10.071, 3.192, 6.582], [10.05, 3.577, 11.172], [9.642, 1.796, 5.869], [0.574, 0.648, 8.37], [0.396, 8.404, 11.842], [1.906, 2.394, 10.002], [6.866, 0.584, 14.368], [8.234, 5.179, 7.484], [8.191, 9.014, 11.643], [5.866, 0.78, 7.372], [6.836, 5.192, 22.082], [0.959, 2.477, 14.99], [5.088, 6.305, 21.791], [6.914, 6.273, 17.236], [6.835, 3.819, 23.554], [4.182, 1.022, 18.694], [1.589, 2.528, 23.182], [6.728, 5.046, 20.023], [3.338, 3.819, 23.553], [6.368, 7.738, 18.79], [8.588, 7.778, 23.178], [2.42, 3.252, 16.449], [1.59, 9.033, 21.595], [4.972, 5.579, 17.661], [9.921, 1.04, 17.936], [1.017, 2.553, 17.88], [3.336, 5.192, 22.079], [3.337, 9.069, 23.554], [10.338, -0.055, 22.078], [10.337, 3.821, 23.555], [3.338, 1.378, 23.609], [6.838, 6.628, 23.607], [3.758, 6.864, 16.654], [1.589, 3.783, 21.598], [8.548, 4.476, 19.284], [8.004, 0.325, 17.811], [3.412, 1.696, 15.372], [8.098, 8.099, 16.8], [5.428, 7.932, 16.476], [8.586, 3.783, 21.599], [8.588, 2.528, 23.182], [10.596, 0.915, 19.814], [10.338, 1.38, 23.606], [3.337, 6.628, 23.604], [5.088, 1.056, 21.791], [10.338, 6.631, 23.606], [5.596, 0.696, 16.792], [0.391, 7.45, 18.721], [1.444, -0.047, 14.418], [8.586, 9.033, 21.594], [5.852, 2.232, 19.091], [3.16, 2.246, 19.921], [10.387, 9.718, 17.23], [3.435, -0.418, 19.978], [8.587, 6.307, 21.79], [3.308, 5.078, 19.961], [10.659, 4.694, 19.811], [4.668, 8.429, 19.692], [4.325, 9.997, 14.745], [5.636, -0.453, 19.021], [7.072, 2.198, 17.441], [6.837, -0.058, 22.081], [2.761, 0.345, 17.338], [3.237, 7.458, 18.641], [10.337, 9.071, 23.548], [1.589, 7.778, 23.178], [5.087, 9.03, 21.597], [1.589, 1.06, 21.791], [1.703, 6.035, 19.019], [1.271, 2.555, 19.922], [5.088, 3.781, 21.596], [6.838, 1.378, 23.607], [6.838, 9.069, 23.553], [5.088, 7.776, 23.18], [3.915, 3.04, 17.673], [8.587, 1.059, 21.79], [3.337, -0.058, 22.082], [6.627, 9.361, 17.391], [1.587, 6.308, 21.789], [5.007, 4.12, 19.181], [10.336, 5.193, 22.082], [5.088, 2.527, 23.18], [8.974, 2.249, 16.293], [6.41, 4.057, 14.313], [9.179, 6.858, 13.285], [7.882, 2.998, 13.693], [3.314, 5.506, 13.612], [3.006, 9.177, 11.951], [10.659, 7.322, 15.7], [9.914, 7.996, 17.311], [9.464, 1.097, 13.794], [2.144, 5.316, 17.218], [5.309, 5.064, 12.984], [3.192, 4.297, 14.85], [6.903, 5.413, 15.288], [2.764, -0.316, 15.624], [7.021, 4.194, 17.772], [9.708, 2.798, 14.783], [1.108, 1.382, 13.147], [3.777, 6.816, 14.612], [8.784, 5.985, 17.996], [10.433, 6.256, 14.273], [9.839, 4.704, 14.935], [5.139, 2.502, 13.259], [8.733, 2.592, 18.779], [2.532, 8.5, 16.141], [5.176, 1.267, 14.942], [3.049, 4.026, 11.899]]}, "run_times": ["melt and quench of 2 cells with the learned potential PET-MAD, 64 runs (170 atoms): 3,708 to 6,446 s each on 4 vCPUs (AMD EPYC).", "r²SCAN relaxation, 128 runs (170 atoms): 111 to 1,023 s each on 16 vCPUs (AMD EPYC, Intel Xeon).", "HSE06 single point, 4 runs (170 atoms): 633 to 946 s each on 16 vCPUs (AMD EPYC, Intel Xeon)."]}